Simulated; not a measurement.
{"formula": "NaCaSiO3(OH)", "space_group": "P2_1", "property": "point defect", "of": {"defect": "Ca vacancy"}, "method": {"name": "r²SCAN supercell at one k-point, searched from several starting structures in PBEsol, corrected for its size, and set against HSE06's band edges", "program": "VASP 6.6.1, with our DFT code for the band edges and the permittivity, and pydefect 0.10.1 for the correction", "known_error": "This sort of defect wasn't checked systematically, but donors' levels deeper than 0.1 eV were 0.4 eV from measured ones on average, and anion vacancies' 0.6 eV, and localised holes were up to 0.8 eV too deep; formation energies were 0.5 eV off for Schottky and Frenkel pairs, nearly all in halides, and a like calculation of neutral oxygen vacancies was 0.8 eV off."}, "notes": ["Charges from +4 to −2 were calculated, in a supercell of 96 atoms whose images lie 9.8 Å apart. There, at one mean-value k-point, away from Γ, VASP relaxed 54 defect structures with PBEsol, and then, with r²SCAN, the best at each charge that the defect held. A relaxation stops, often at its first step in the second functional, once it is predicted to gain under 4 meV more in the first or 8 meV in the second, and that gain is counted. One that runs out of steps may have up to 50 meV left. The size correction (after Kumagai and Oba) uses a static permittivity of 6.8 to 12.1 by axis.", "The remaining notes are on the crystal's structure and ground state.", "The gap in r²SCAN is typically 20 to 30% too narrow, by our tests."], "caution": "Some of these results are doubtful; see the notes after them.", "values": {"host_band_gap_eV": 6.29, "stable_charges": null, "transition_levels": [{"charges": "+1/0", "above_valence_band_eV": null, "below_conduction_band_eV": null}, {"charges": "0/-1", "above_valence_band_eV": null, "below_conduction_band_eV": null}, {"charges": "-1/-2", "above_valence_band_eV": 2.72, "below_conduction_band_eV": 3.57, "kind": "hole localised at the defect"}], "formation_energy_with_fermi_level_at_valence_band_top_eV": {"+1": 3.15, "0": null, "-1": 5.2, "-2": 7.92}, "formation_energy_with_fermi_level_in_mid_gap_eV": 1.62, "growth_for_these_energies": {"favours_the_defect": "most", "chemical_potentials_from_elements_at_0_K_eV": {"Ca": -5.95}, "in_equilibrium_with": ["O₂ gas at 1000 K and 1 bar", "solid Na₂SiO₃ from the Materials Project", "solid Na₃SiO₃(OH)·5H₂O from the Materials Project", "solid NaCa₂Si₃O₈(OH) from the Materials Project"]}, "opposite_growth": {"chemical_potentials_from_elements_at_0_K_eV": {"Ca": -4.66}, "in_equilibrium_with": ["H₂ gas at 1000 K and 1 bar", "solid Ca(OH)₂ from the Materials Project", "solid Na₂SiO₃ from the Materials Project", "solid Ca₂SiO₄ from the Materials Project"], "adds_to_formation_energy_eV": 1.29}, "unpaired_electrons": {"+1": 1, "0": 0, "-1": 1, "-2": 0}, "capture_of_a_carrier": {"charge_before": -1, "captures": "electron", "zero_phonon_line_eV": 3.57, "relaxation_energy_eV": 1.25, "mean_phonon_energy_meV": 95, "huang_rhys_factor": 13.1, "classical_barrier_to_nonradiative_capture_eV": 1.09, "emission_peak_if_radiative_eV": 2.33, "emission_width_at_300_K_eV": 0.83}}, "structure": {"cell": {"a": 5.4, "b": 7.033, "c": 5.453, "beta": 116.46}, "sites": [["Na", "2a", 0.1376, 0, 0.2572], ["Ca", "2a", 0.504, 0.2516, -0.007], ["H", "2a", 0.4603, 0.268, 0.4639], ["Si", "2a", 0.1566, 0.5116, 0.3737], ["O", "2a", 0.1755, 0.0024, 0.802], ["O", "2a", 0.2651, 0.5047, 0.7032], ["O", "2a", 0.2885, 0.6928, 0.2884], ["O", "2a", 0.2888, 0.315, 0.2948]], "relaxed_in": "r²SCAN", "starting_structure": "a measured one from the Crystallography Open Database"}, "ground_state": {"method": "r²SCAN", "program": "our DFT code", "energy_above_hull_meV_per_atom": 0, "magnetic_order": "none"}, "notes_on_the_results": {"notes": ["Aligned by the mean electrostatic potential, HSE06's valence-band top lies 0.78 eV below r²SCAN's, and its conduction-band bottom 0.26 eV above r²SCAN's, whose gap is 5.25 eV with the supercell's settings. Unless it is said below, a deep level stays put while those edges move, so its depth changes by that edge's shift.", "The charges' crossing (+1/−2) lies 1.59 eV above the valence-band top. At the level (−1/−2) the hole is localised on a single O (one with 1 Ca, 1 Na and 1 Si neighbours). Its energy is taken from the orbital that it empties, in the distorted cell with that orbital filled, since r²SCAN would spread it out, and moves with the valence-band top from r²SCAN to HSE06.", "At a charge of −2, its 6 nearest O (at first 2.31 to 2.44 Å away) move about 0.2 Å outwards, and its 2 nearest H (at first 2.68 to 2.79 Å away) move about 0.2 Å inwards. At a charge of +1, with one unpaired electron and 80% of the atoms' spin on two O, one H atom nearby moves 2.7 Å, into the empty site, and then has 1 O at 0.98 Å, and two O have formed a bond of 1.37 Å. At a charge of −1 the defect has the localised hole. 79% of its orbital is on one O, with 16% in all on two more O nearby. The first O's bond to Si, of 1.60 Å, lengthens by 0.09 Å, its bond to Na, of 2.15 Å, lengthens by 0.11 Å, and its bond to Ca, of 2.21 Å, lengthens by 0.19 Å. Farther out, one H at 2.87 Å moves most, by 0.29 Å.", "At a charge of 0 it or the atoms near it can rearrange, but the best such structure that was found misses being stable by 0.54 eV where it comes nearest: one H atom nearby moves 2.3 Å, into the empty site, and then has 1 O at 1.05 Å, and two O have formed a bond of 1.48 Å.", "At a charge of −1 the defect can capture an electron from the conduction-band bottom, which frees 3.57 eV. The atoms then move, by 2.4 amu^½ Å in mass-weighted distance, and give 1.25 eV to phonons, so the emission peaks at 2.33 eV. Of that relaxation, 0.45 eV is the correction for the cell's size, mostly for the ions' polarisation beyond it. The motion and its forces are only those within the cell. By the forces that set off that motion, the phonons' mean energy is 95 meV, and so the Huang–Rhys factor is 13. That makes the band 0.81 eV wide at half its height in the cold, and 0.83 eV at 300 K. The two states' parabolas cross 1.1 eV up, which is the classical barrier to capture without light. Any error in HSE06's gap passes into these energies. Stiff modes rule the phonons' mean energy, so the Huang–Rhys factor is a lower bound. In our tests in GaN, this method's emission peaks were 0.15 to 0.9 eV too low.", "At a charge of +2 and 0 at least one starting structure didn't settle, or rearranged the whole cell, and is left out. At a charge of 0 or above, the vacancy's holes can bond the anions around it in many ways. So further starting structures brought those anions together, or moved one towards the empty site. The most promising new structures, if any, were also relaxed in r²SCAN, and count where it finds them clearly lower. A still lower one isn't ruled out.", "These further numbers aren't settled. A state at a charge of +2 isn't counted, since this method can't put a further, loosely held hole on the same footing as the trapped first one. If it is counted, then by r²SCAN's own states, at +4, +3, +2, +1, 0, −1 and −2, without the trapped one, (+2/+1) lies 0.16 eV above the valence-band top.", "The closed shell at a charge of 0 came out unstable beside a stable open one, from whose structure it wasn't started. So a lower form or spin of it may have been missed, and its energy and levels aren't settled. With the Fermi level at the conduction-band bottom, Na on Ca's site and a distant vacancy of Na together cost 1.5 eV less, so there this vacancy may turn into such a pair. By this method a hole also traps itself in the perfect crystal, by 1.17 eV, so no more than the rest of its depth binds it to the defect.", "These numbers aren't settled, and are only for information. The charges that came out stable are +1, −1 and −2. With the Fermi level at the valence-band top, the formation energy came out at 4.72 eV at a charge of 0. Counted from the valence-band top, the runs put the level (+1/−1) at 1.02 eV.", "With the Fermi level at the valence-band top, the formation energy is 4.57 eV at a charge of +4. By these runs that charge is never stable, and in a larger cell the defect may not keep it.", "H₂ and O₂ are taken as no richer than at 1000 K and 1 bar, and all else is at 0 K. With the Fermi level less than 2.33 eV below the conduction-band bottom its energy is below zero, so it would form until it had pushed the Fermi level back.", "Only the nearest neighbours are listed, so longer bonds may be left out. HSE06 often makes so wide a gap too narrow, by a few tenths of an eV or, in the widest, by over 2 eV, so levels may lie further from one edge or both than is given, and one just inside the true gap may be missed. The edges' error also passes into the formation energies of charged states, and of those with a shallow or localised carrier."]}, "run_times": {"this_property": ["Our DFT code, r²SCAN single point (16 atoms, 48 k-points): 11 s on 4 vCPUs (Intel Xeon Platinum 8488C).", "Our DFT code, HSE06 single point with band energies (16 atoms, 32 k-points, bands at 1 k-point): 38 s on 16 vCPUs (AMD EPYC).", "Our DFT code, r²SCAN single point with band energies (16 atoms, 96 k-points, bands at 4 k-points): 22 s on 4 vCPUs (AMD EPYC).", "Our DFT code, r²SCAN DFPT Γ-point phonons, permittivity and Born charges with their ground state (16 atoms, 48 k-points, further k-points of its own for the field's response): 29 s on 16 vCPUs (AMD EPYC).", "pydefect, finite-size charge corrections, 53 runs: 2 to 6 s each on 4 vCPUs, summing to 2.3 min.", "Its runs, timed or not, include those on the perfect crystal, and any on an element, but not those behind its hull of competing phases."]}}